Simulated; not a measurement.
{"material": "amorphous SiO₂/largely crystalline HfO₂ with an oxide layer of Tc, at 10.9×10¹⁴ cations/cm²", "family": "thinner and thicker dipole layers between amorphous silica and largely crystalline hafnia", "design": {"dopant": "Tc", "codopant": null, "share": 50, "cations": 12}, "added_cations_1e14_per_cm2": {"Tc": 10.88}, "method": "Learned potentials made this structure. NEP89 quenched the two films, and PET-MAD relaxed them, and then, with every mass set to 25 u, melted the middle of the stack at 5000 K, held it at 3200 K for 4.5 ps, cooled it to 1400 K in 9 ps and then to 100 K, and relaxed it. r²SCAN at 500 eV (PAW, Γ point, dipole correction) then relaxed it for up to 12 steps, towards 0.12 eV/Å. Atoms tagged 0 stayed where the potentials put them, and those tagged 2 moved as one body. The undoped stacks' and crystalline oxides' values were calculated beforehand in the DFT code, with the same PAW files. A threshold shift is the vacuum step of a blank, which is the same stack with a layer of HfO₂, less this stack's. In trials with Tc alone, at eight cations a cell, no chain of bonds joined the silica to the hafnia in 8 of 11 cells. The shift of such a cell is that of two separate faces with the oxide between them, and not of a bonded gate stack. The blank's layer has as many cations as this one. What HSE06 adds to the blank is taken from a blank with eight. No cell was tested for whether bonds still join the silica to the hafnia.", "check_against_measurements": "At this dose the method failed its check. With La, Al and Y, mean shifts from the blank were 0.37 V off, where predicting no shift gives 0.29, though the three came out in the measured order. From the stack with no layer, which wasn't the check's zero, they were 0.20 V off. The measured values were interpolated or scaled from other doses, and the other elements and quantities are unchecked at this one. No measured shift was compared for Tc.", "limits": "There is no silicon channel, gate metal or fixed charge, and the layer was put at the interface by hand. The potentials have no explicit long-range electrostatics. PET-MAD's energies favour large dipoles more than r²SCAN's do, so it probably exaggerates differences between layers. The slab's free faces can set its gap. The melt's height is fixed by an assumed volume for each oxide, which the added thickness mostly repeats.", "note": "This is one small glass. Its step scatters from glass to glass by 0.6 to 1.2 V, depending on the layer, so only the mean of many is a prediction. A state's shares are as the DFT code divides it among the atoms, and another division would give other shares.", "zero_of_the_shifts": "The blank only adds HfO₂ to HfO₂, which should shift nothing, yet its vacuum step lies 0.41 ± 0.05 V from that of the stack with no layer, for an unknown cause. So the zero of these shifts is unsure by about that much, and those from the blank were mostly more negative than the measured ones.", "left_out_of_the_mean_because": "the gap was under 0.2 eV", "r2SCAN": {"vacuum_step_hafnia_less_silica_eV": 0.253, "slab_gap_eV": 0.021, "highest_filled_state_shares": {"O": 0.95, "Si": 0.0, "Hf": 0.04, "Tc": 0.0}, "lowest_empty_state_shares": {"O": 0.46, "Si": 0.01, "Hf": 0.0, "Tc": 0.53}, "threshold_shift_V": -2.144, "largest_force_left_eV_per_angstrom": 0.692, "dopants": {"Tc": {"effective_coordination_number": 3.96, "oxygen_bond_angstrom": 1.729, "share_of_its_oxygens_on_Si": 0.12, "share_of_its_oxygens_on_Hf": 0.27}}, "Si_O_Si_bridges": 45, "oxygens_on_one_Si": 6, "O_O_bonds": 0}, "structure_from_the_learned_potentials": {"cell_angstrom": [10.5, 10.5, 35.0], "elements": "O Si O O O O O O Si Si O O O Si O O O Si O O Si O O O Si Si O Si Si Si Si O O O O O O Si Si O Si O Si O O O O O Si Si O O O Si O O O Si O O Si O Si O O Si Si O O O O O Hf O O O Hf O O O O O O O O O Hf O Hf O O O O O O O Hf O O O O O Hf O Hf O O O Hf O Hf Hf Hf O O O Hf O Hf Hf O O O Hf Hf O Hf O Hf O O Hf O O O Hf O Hf Hf Hf O Hf O O O O O O O O O O O O O Tc Tc Tc O O O O O O O O O O Tc Tc O O O O O O O O Tc Tc O Tc Tc O O O O O Tc O O O Tc O O Tc O O", "tags": "110000110001111101010001101100011000100010010101110001001001010101101000212111222211222212122122111221111212222212121111211221222122111112122111111111111111111111111111111111111111111111111111111111", "positions_angstrom": [[3.827, 5.4, 11.495], [0.854, 1.014, 9.169], [7.84, 9.416, 5.561], [8.157, 5.403, 7.35], [1.144, 0.239, 5.808], [3.814, 4.537, 5.548], [6.583, 8.918, 10.194], [6.5, 1.004, 9.717], [5.002, 1.686, 6.083], [2.759, 5.348, 6.511], [5.724, 2.92, 5.338], [6.251, 4.633, 12.065], [4.302, 10.145, 9.753], [2.996, 9.557, 10.505], [8.816, 4.038, 12.165], [5.291, 7.557, 12.08], [7.448, 3.324, 8.859], [9.834, 4.911, 11.24], [1.737, 1.59, 7.93], [2.777, 9.776, 12.117], [8.158, 5.497, 5.723], [0.932, 2.723, 5.61], [3.029, 6.828, 5.93], [9.314, 4.941, 9.717], [9.662, 7.998, 11.595], [9.995, 9.21, 8.613], [9.792, 8.552, 10.079], [7.406, 3.955, 12.938], [6.322, 9.556, 6.127], [4.019, 7.942, 6.545], [8.679, 4.283, 8.401], [5.571, 5.774, 9.772], [9.944, 6.428, 11.72], [1.177, 5.092, 6.41], [6.14, 9.698, 7.745], [0.122, 8.522, 5.565], [1.916, 9.218, 14.573], [4.744, 5.787, 8.407], [5.435, 4.437, 5.792], [9.903, 0.354, 8.663], [3.749, 7.03, 11.727], [5.652, 0.36, 5.467], [0.051, 3.935, 6.188], [2.668, 7.317, 12.905], [9.838, 3.474, 7.582], [5.112, 3.268, 10.041], [8.956, 8.503, 7.601], [3.177, 7.905, 10.445], [1.867, 8.755, 13.028], [6.111, 2.423, 9.017], [4.578, 7.365, 7.982], [5.369, 8.294, 5.713], [9.338, 4.465, 5.234], [6.563, 8.507, 11.751], [8.583, 6.984, 5.323], [2.973, 9.179, 6.454], [0.679, 1.459, 12.853], [1.333, 9.26, 6.412], [5.412, 1.902, 7.629], [7.433, 2.025, 18.988], [9.041, 8.372, 5.979], [6.298, 9.904, 12.641], [1.845, 1.586, 6.31], [8.098, 8.115, 12.116], [5.596, 4.886, 7.354], [5.164, 4.665, 10.894], [5.861, 10.056, 9.296], [3.397, 1.702, 5.901], [0.316, 8.69, 12.514], [3.217, 5.222, 8.094], [0.969, 8.95, 7.968], [6.674, 5.241, 5.093], [6.448, 7.691, 29.48], [4.62, 4.401, 23.8], [10.404, 5.952, 29.854], [3.538, 9.552, 26.278], [1.661, 0.399, 26.01], [8.743, 2.388, 26.34], [2.346, 9.448, 29.901], [5.151, 9.44, 29.85], [2.665, 4.193, 28.077], [10.445, 4.204, 27.89], [6.399, 9.841, 25.682], [1.234, 8.891, 25.953], [2.347, 5.943, 29.895], [7.921, 0.694, 28.089], [6.447, 0.691, 29.477], [7.593, 9.445, 29.907], [8.353, 4.314, 25.632], [10.452, 0.695, 27.894], [6.555, 3.175, 25.582], [10.397, 2.456, 29.844], [2.67, 0.693, 28.086], [1.341, 2.283, 26.426], [5.202, 7.685, 27.892], [7.923, 7.698, 28.096], [1.52, 8.685, 22.377], [8.434, 4.562, 23.688], [5.54, 8.252, 20.03], [5.194, 4.19, 27.884], [2.341, 2.447, 29.896], [1.486, 4.852, 21.782], [4.655, 9.817, 24.534], [5.061, 7.808, 25.068], [7.164, 1.255, 25.582], [10.453, 7.709, 27.901], [3.626, 5.799, 26.305], [7.917, 4.199, 28.084], [3.785, 5.942, 28.367], [7.588, 2.445, 29.895], [9.035, 5.948, 28.38], [1.197, 4.197, 29.474], [3.778, 2.44, 23.992], [5.2, 0.687, 27.889], [3.525, 3.125, 22.056], [5.15, 5.936, 29.846], [2.861, 7.554, 25.451], [8.109, 7.918, 21.448], [10.185, 7.692, 25.543], [6.925, 7.842, 25.945], [5.146, 2.443, 29.843], [1.131, 7.632, 20.709], [6.709, 5.789, 25.978], [1.203, 7.698, 29.484], [1.198, 0.697, 29.478], [3.202, 9.39, 21.078], [3.786, 9.444, 28.372], [7.593, 5.941, 29.905], [9.03, 2.448, 28.37], [2.846, 0.723, 24.422], [10.403, 9.456, 29.865], [3.781, 2.444, 28.366], [0.837, 0.04, 22.283], [8.779, 9.014, 26.242], [3.764, 3.025, 25.998], [5.157, 4.607, 25.69], [9.106, 6.112, 26.328], [6.443, 4.192, 29.472], [10.413, 4.233, 23.121], [9.039, 9.448, 28.384], [2.671, 7.696, 28.089], [1.675, 4.16, 25.997], [10.057, 2.39, 22.396], [2.988, 8.706, 23.736], [6.96, 2.351, 12.972], [2.311, 1.624, 15.6], [8.034, 7.422, 24.179], [5.459, 0.91, 17.424], [5.389, 0.472, 20.335], [0.77, 7.816, 17.84], [5.53, 9.369, 22.644], [8.24, 4.675, 17.629], [8.849, 10.17, 22.198], [4.642, 10.084, 15.084], [10.474, 5.535, 19.114], [1.456, 2.612, 11.928], [8.504, 4.242, 16.035], [2.776, 3.187, 15.166], [2.989, 9.755, 17.268], [0.208, 7.885, 23.588], [0.81, 4.31, 11.458], [1.721, 10.335, 9.9], [2.986, 2.142, 11.448], [8.84, 0.484, 12.066], [3.908, 7.594, 15.894], [7.478, 4.533, 14.412], [9.907, 3.373, 15.82], [1.259, 6.292, 25.735], [8.123, 6.642, 22.52], [4.938, 9.491, 20.984], [4.04, 5.653, 21.183], [6.686, 5.873, 22.169], [8.267, 1.286, 23.984], [8.162, 7.848, 17.575], [7.157, 7.947, 15.015], [0.013, 0.367, 24.646], [2.072, 3.559, 13.525], [7.284, 2.783, 16.22], [7.545, 0.647, 13.101], [6.331, 2.308, 17.749], [9.713, 8.806, 15.49], [3.385, 9.18, 15.747], [8.546, 7.688, 15.946], [2.208, 4.288, 16.3], [4.468, 3.26, 15.101], [2.927, 6.239, 23.537], [10.353, 4.125, 25.097], [1.995, 3.71, 24.024], [9.793, 0.741, 23.066], [5.276, 3.535, 18.21], [9.164, 5.989, 15.605], [5.406, 1.239, 24.283], [3.161, 4.904, 22.386], [2.646, 6.095, 18.832], [9.585, 5.809, 21.954], [1.13, 6.762, 19.113], [8.063, 0.4, 14.656], [0.561, 2.142, 10.274]]}, "structure_after_r2SCAN": {"cell_angstrom": [10.5, 10.5, 35.0], "elements": "O Si O O O O O O Si Si O O O Si O O O Si O O Si O O O Si Si O Si Si Si Si O O O O O O Si Si O Si O Si O O O O O Si Si O O O Si O O O Si O O Si O Si O O Si Si O O O O O Hf O O O Hf O O O O O O O O O Hf O Hf O O O O O O O Hf O O O O O Hf O Hf O O O Hf O Hf Hf Hf O O O Hf O Hf Hf O O O Hf Hf O Hf O Hf O O Hf O O O Hf O Hf Hf Hf O Hf O O O O O O O O O O O O O Tc Tc Tc O O O O O O O O O O Tc Tc O O O O O O O O Tc Tc O Tc Tc O O O O O Tc O O O Tc O O Tc O O", "tags": "110000110001111101010001101100011000100010010101110001001001010101101000212111222211222212122122111221111212222212121111211221222122111112122111111111111111111111111111111111111111111111111111111111", "positions_angstrom": [[3.892, 5.418, 11.519], [0.857, 1.005, 9.17], [7.84, 9.416, 5.561], [8.157, 5.403, 7.35], [1.144, 0.239, 5.808], [3.814, 4.537, 5.548], [6.596, 8.921, 10.185], [6.518, 1.004, 9.708], [5.002, 1.686, 6.083], [2.759, 5.348, 6.511], [5.724, 2.92, 5.338], [6.344, 4.662, 12.037], [4.313, 10.155, 9.728], [3.019, 9.56, 10.496], [8.895, 4.02, 12.151], [5.333, 7.583, 12.088], [7.448, 3.324, 8.859], [9.857, 4.937, 11.214], [1.737, 1.59, 7.93], [2.812, 9.8, 12.098], [8.158, 5.497, 5.723], [0.932, 2.723, 5.61], [3.029, 6.828, 5.93], [9.294, 4.969, 9.706], [9.684, 8.019, 11.598], [9.995, 9.21, 8.613], [9.795, 8.556, 10.075], [7.487, 3.992, 12.945], [6.322, 9.556, 6.127], [4.019, 7.942, 6.545], [8.679, 4.283, 8.401], [5.587, 5.777, 9.758], [9.928, 6.443, 11.721], [1.177, 5.092, 6.41], [6.14, 9.698, 7.745], [0.122, 8.522, 5.565], [1.966, 9.285, 14.55], [4.744, 5.787, 8.407], [5.435, 4.437, 5.792], [9.903, 0.354, 8.663], [3.794, 7.048, 11.742], [5.652, 0.36, 5.467], [0.051, 3.935, 6.188], [2.707, 7.347, 12.907], [9.838, 3.474, 7.582], [5.139, 3.276, 10.054], [8.956, 8.503, 7.601], [3.218, 7.909, 10.448], [1.905, 8.782, 13.017], [6.112, 2.423, 9.022], [4.578, 7.365, 7.982], [5.369, 8.294, 5.713], [9.338, 4.465, 5.234], [6.594, 8.539, 11.75], [8.583, 6.984, 5.323], [2.973, 9.179, 6.454], [0.701, 1.534, 12.868], [1.333, 9.26, 6.412], [5.412, 1.902, 7.629], [7.513, 1.99, 18.876], [9.041, 8.372, 5.979], [6.31, 9.962, 12.603], [1.845, 1.586, 6.31], [8.127, 8.171, 12.127], [5.596, 4.886, 7.354], [5.218, 4.678, 10.903], [5.874, 10.059, 9.295], [3.397, 1.702, 5.901], [0.368, 8.703, 12.474], [3.217, 5.222, 8.094], [0.969, 8.95, 7.968], [6.674, 5.241, 5.093], [6.524, 7.608, 28.71], [4.73, 4.356, 23.055], [10.48, 5.869, 29.083], [3.599, 9.474, 25.504], [1.709, 0.32, 25.187], [8.835, 2.283, 25.54], [2.422, 9.365, 29.13], [5.227, 9.357, 29.079], [2.741, 4.11, 27.306], [10.521, 4.121, 27.12], [6.464, 9.78, 24.92], [1.276, 8.83, 25.157], [2.423, 5.86, 29.124], [7.996, 0.611, 27.319], [6.522, 0.608, 28.706], [7.668, 9.362, 29.136], [8.462, 4.227, 24.859], [10.527, 0.612, 27.123], [6.668, 3.086, 24.758], [10.473, 2.373, 29.074], [2.746, 0.61, 27.315], [1.462, 2.229, 25.684], [5.277, 7.602, 27.121], [7.999, 7.615, 27.325], [1.589, 8.487, 21.63], [8.579, 4.575, 22.93], [5.822, 8.412, 19.152], [5.27, 4.107, 27.113], [2.416, 2.364, 29.125], [1.618, 4.884, 21.022], [4.715, 9.769, 23.778], [5.131, 7.75, 24.293], [7.284, 1.146, 24.76], [10.529, 7.626, 27.13], [3.7, 5.702, 25.524], [7.993, 4.116, 27.313], [3.861, 5.859, 27.596], [7.664, 2.362, 29.125], [9.111, 5.865, 27.609], [1.273, 4.114, 28.703], [3.893, 2.383, 23.203], [5.276, 0.604, 27.118], [3.644, 3.107, 21.288], [5.226, 5.853, 29.075], [2.945, 7.488, 24.689], [8.292, 7.945, 20.805], [10.246, 7.602, 24.787], [6.976, 7.773, 25.191], [5.222, 2.36, 29.072], [0.872, 7.618, 19.867], [6.807, 5.709, 25.237], [1.279, 7.615, 28.713], [1.273, 0.614, 28.708], [3.267, 8.808, 20.254], [3.862, 9.361, 27.602], [7.669, 5.858, 29.134], [9.106, 2.365, 27.6], [2.96, 0.685, 23.657], [10.478, 9.373, 29.094], [3.857, 2.361, 27.595], [0.915, -0.179, 21.543], [8.852, 8.947, 25.473], [3.85, 2.945, 25.226], [5.266, 4.518, 24.954], [9.195, 6.014, 25.565], [6.519, 4.109, 28.701], [10.581, 4.24, 22.36], [9.115, 9.365, 27.614], [2.747, 7.613, 27.318], [1.783, 4.13, 25.233], [10.265, 2.398, 21.61], [3.025, 8.684, 22.999], [7.015, 2.386, 12.973], [2.412, 1.688, 15.454], [8.122, 7.332, 23.459], [6.145, 0.446, 17.032], [4.959, 0.455, 19.667], [0.483, 7.617, 17.003], [5.523, 9.303, 21.832], [8.034, 4.724, 17.685], [9.015, 10.435, 21.025], [4.636, 10.345, 14.857], [10.744, 5.27, 18.389], [1.449, 2.671, 11.898], [8.515, 4.4, 16.125], [2.947, 3.214, 14.979], [3.156, 9.932, 17.181], [0.28, 7.661, 22.812], [0.867, 4.374, 11.325], [1.743, 10.33, 9.88], [2.981, 2.172, 11.443], [8.888, 0.45, 12.246], [4.123, 7.826, 15.749], [7.609, 4.614, 14.396], [9.934, 3.536, 16.09], [1.335, 6.223, 24.986], [8.265, 6.583, 21.772], [4.917, 9.362, 20.185], [4.189, 5.616, 20.418], [6.818, 5.868, 21.37], [8.351, 1.067, 23.11], [8.426, 8.483, 17.535], [7.286, 7.922, 15.158], [0.15, 0.44, 23.813], [2.039, 3.679, 13.458], [7.388, 2.823, 16.113], [7.526, 0.678, 13.174], [6.504, 2.022, 17.537], [9.721, 9.032, 15.136], [3.494, 9.374, 15.636], [8.763, 7.94, 15.986], [2.624, 4.345, 16.168], [4.602, 3.167, 14.613], [3.054, 6.217, 22.785], [10.462, 4.031, 24.337], [2.104, 3.694, 23.256], [9.904, 0.748, 22.182], [5.092, 2.888, 17.869], [9.176, 6.09, 15.768], [5.511, 1.173, 23.489], [3.306, 4.882, 21.624], [2.721, 6.425, 18.127], [9.665, 5.704, 21.107], [1.09, 6.717, 18.351], [7.907, 0.405, 14.76], [0.549, 2.125, 10.275]]}, "run_times": ["melt and quench of 2 cells with the learned potential PET-MAD, 64 runs (198 atoms): 2,517 to 8,341 s each on 4 vCPUs (AMD EPYC, Intel Xeon).", "r²SCAN relaxation, 91 runs (198 atoms): 390 to 1,770 s each on 16 vCPUs (AMD EPYC, Intel Xeon).", "HSE06 single point (198 atoms): 1,706 s on 16 vCPUs (AMD EPYC).", "r²SCAN relaxation, 2 runs (198 atoms): 1,779 to 1,845 s each on 16 vCPUs (AMD EPYC, Intel Xeon)."]}